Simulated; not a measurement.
{"formula": "La2Ni3P4", "space_group": "P-4m2", "property": "optical response and colour of a metal", "method": {"name": "r²SCAN", "program": "dft", "known_error": "In our tests on 21 metals, its reflectance near 633 nm missed the measured one by 4 percentage points in the median, but by 19 to 28 in copper, TiN and AuAl₂, and in an earlier test by 38 in VN."}, "notes": ["The spectrum is that of independent particles, without local fields or spin–orbit coupling. The free electrons' damping isn't calculated, but taken as 0.1 eV. The transitions between bands are smeared by 0.1 eV, and their lifetimes, which would smooth peaks and dips, are left out.", "A reflectance is a flat surface's at normal incidence, and the colour is that of its mirror reflection in daylight. They and ε are means over polarisations. The film is free-standing and has that mean ε, and the sunlight is AM1.5G. The sphere is far smaller than the wavelength, and a value for a range is a mean over photon energy.", "r²SCAN misplaces the f levels of La, so the transitions from or to them are unreliable.", "The lowest plasmon is taken as the first energy at which ε₁ rises through zero with an ε₂ under 2, or under 5 if that zero is sharp. The strongest peak of energy loss can lie far higher. Over 8 eV ε₁ often grazes zero, so the plasmon can be many eV wide, and another zero could have counted. Its energy hasn't been tested against measurement."], "values": {"unscreened_plasma_energy_of_free_electrons_eV": 3.34, "least_unscreened_plasma_energy_over_polarisations_eV": 2.51, "polarisation_of_plasmon_and_onset": "across c", "lowest_plasmon_eV": 16.25, "interband_onset_eV": null, "reflectance_percent": {"450 nm": 42, "550 nm": 43, "633 nm": 46, "650 nm": 46}, "permittivity_at_633_nm": {"ε1": 4.5, "ε2": 16}, "interband_ε2": {"0.5 eV": 36, "0.75 eV": 24, "1 eV": 17, "1.25 eV": 16, "1.5 eV": 15, "2 eV": 15, "3 eV": 11, "5 eV": 8.6}, "colour_CIELAB": {"L*": 72, "a*": 2, "b*": 2, "C*": 3}, "sunlight_absorbed_by_an_opaque_piece_percent": 53, "daylight_through_a_10_nm_film_percent": 32, "width_of_hyperbolic_range_eV": 0.0, "absorption_of_a_small_sphere_in_water_um2_per_um3": {"400 to 700 nm": 15, "700 to 1350 nm": 7.2}, "mean_interband_ε2_from_800_to_2500_nm": 20}, "structure": {"cell": {"a": 4.032, "c": 9.22}, "sites": [["La", "2g", 0, 0.5, 0.2659], ["Ni", "1a", 0, 0, 0], ["Ni", "1b", 0.5, 0.5, 0], ["Ni", "1c", 0.5, 0.5, 0.5], ["P", "2g", 0, 0.5, 0.6229], ["P", "2g", 0, 0.5, 0.8794]], "relaxed_in": "r²SCAN", "starting_structure": "a guess, made by putting other elements into another crystal's structure, and relaxing or resizing it with learned potentials"}, "ground_state": {"method": "r²SCAN", "program": "dft", "energy_above_hull_meV_per_atom": 20, "magnetic_order": "none"}, "notes_on_the_results": {"notes": ["The free electrons' plasma energy is 3.34 eV (3.7 across c and 2.5 along c). The plasmon is given for light polarised across c, where the crystal conducts best. That polarisation's ε₁ first rises through zero at 1.11 eV, but with an ε₂ of 11 that is too damped to count as a plasmon. The lowest zero that is sharp, or has little loss, is the plasmon at 16.25 eV.", "Up to 8 eV, the mean ε₂ of the transitions between bands has a local peak of 11 at 6.2 eV. For light polarised across c, the ε₂ of the transitions between bands is already over 1 at 0.3 eV, the lowest energy that is looked at, so no onset is given. A clear window, in which it stays under 1 just above the plasmon, is looked for only where the plasmon lies under 5 eV.", "At 633 nm, by axis, ε is 7.4 + 13i across c and −1.2 + 21i along c. Depending on the polarisation, it reflects 41% across c and 56% along c, a contrast of 15 points.", "The absorption of a small sphere of it in water has no strong, clear peak between 0.5 and 5 eV, but rises to 37 μm² per μm³ by 5 eV. The sphere's plasmon needs ε₁ near −3.5 and a small ε₂.", "From 1.88 eV to 2.92 eV, ε₁ is negative for one polarisation and positive for another, and that is the widest of several such stretches. But to count as hyperbolic it has to be larger in size than ε₂ in both, and no such range is 0.05 eV wide. Within that stretch it comes nearest at 2.12 eV, where ε is 6.5 + 13i across c and −2.5 + 17i along c."]}, "run_times": {"this_property": ["r²SCAN single point with independent-particle optics (9 atoms, 384 k-points, 192-point k-mesh for the optics, 133 bands, k·p interpolation between the k-points): 76 s on 4 vCPUs (AMD EPYC)."]}}